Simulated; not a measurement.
{"formula": "CsBaSbF6", "space_group": "P3", "property": "band gap", "method": {"name": "HSE06, without phonons or spin–orbit coupling, but for the values that name the coupling", "program": "dft"}, "notes": ["HSE06's band edges were sought on its k-mesh, at points where the ground state's bands lie at or near their edges, and where its own levels pointed to a narrower gap. So a place that symmetry doesn't fix is usually taken from those bands, and is only rough.", "The change that spin–orbit coupling makes to the gap is from HSE06 made self-consistent with it.", "Coordinates of k are in the reciprocal axes of the conventional cell."], "structure": {"cell": {"a": 6.72, "c": 4.163}, "sites": [["Cs", "1a", 0, 0, 0], ["Ba", "1b", "1/3", "2/3", 0.4099], ["Sb", "1c", "2/3", "1/3", 0.7842], ["F", "3d", 0.0575, 0.4483, 0.9058], ["F", "3d", 0.4041, 0.2678, 0.4763]], "relaxed_in": "r²SCAN", "starting_structure": "a calculated one from the Alexandria database"}, "values": {"band_gap_eV": 6.34, "gap_type": "indirect", "valence_top_at": "near k = (0.67, −0.33, 0.48)", "conduction_bottom_at": "M", "least_direct_gap_eV": 6.57, "least_direct_gap_at": "M", "band_gap_with_spin_orbit_eV": 6.23, "least_direct_gap_with_spin_orbit_eV": 6.48}, "ground_state": {"method": "r²SCAN", "program": "dft", "energy_above_hull_meV_per_atom": 46, "band_gap_eV": 5.49, "band_gap_with_spin_orbit_eV": 5.39, "magnetic_order": "none"}, "notes_on_the_results": {"on_the_method": {"known_error": "In our tests on 19 halides to which it gave over 6 eV, HSE06 was 2 eV narrower than the measured gap on average."}}, "run_times": {"this_property": ["HSE06 single point with band energies, 2 runs (9 atoms, 36 k-points): 6 s (bands at 2 k-points) and 11 s (bands at 4 k-points) on 16 vCPUs (AMD EPYC).", "HSE06+SOC single point with band energies (9 atoms, 36 k-points, bands at 2 k-points): 3.1 min on 16 vCPUs (Intel Xeon).", "Together these used 55 vCPU-minutes."]}}